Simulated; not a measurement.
{"formula": "GaZrSbO6", "space_group": "P4_2nm", "property": "dielectric response", "method": {"name": "r²SCAN perturbation theory, at 0 K", "program": "dft", "known_error": "In our tests against measurements, in r²SCAN, electronic permittivities under 5, in transition metals' compounds, were typically 10% off (4 crystals), and static ones under 20 were 4% off (85, mostly measured at room temperature)."}, "notes": ["The indices and the reflectance, at normal incidence, hold well below the gap and above the vibrations, and the polarisability is by Clausius and Mossotti's relation. A single permittivity is a mean over directions, and the single index and the reflectance follow from the mean electronic permittivity. The principal indices are listed lowest first, and the birefringence is their spread.", "Tensors have x along a and y in the plane of a and b, and a Born tensor is that of the atom at its site's listed position, with a row for each direction of the field. An element's sites are numbered in the structure's order.", "The listed frequencies are harmonic, at Γ and transverse, with each degenerate set given once. Stability away from Γ wasn't calculated.", "The static permittivity is for a cell that keeps its shape, so it leaves out any part from a piezoelectric strain.", "The values leave out spin–orbit coupling.", "The remaining notes are on the crystal's structure and ground state.", "The gap in r²SCAN is typically 20 to 30% too narrow, by our tests."], "caution": "Some of these results are doubtful; see the notes after them.", "structure": {"cell": {"a": 4.706, "c": 9.338}, "sites": [["Ga", "2a", 0, 0, 0], ["Zr", "2a", 0, 0, 0.3316], ["Sb", "2a", 0, 0, 0.6668], ["O", "4c", 0.1866, 0.1866, 0.8327], ["O", "4c", 0.1992, 0.1992, 0.5075], ["O", "4c", 0.2007, 0.2007, 0.161]], "relaxed_in": "r²SCAN", "starting_structure": "a calculated one from the Alexandria database"}, "values": {"static_permittivity": 17.6, "electronic_permittivity": 4.26, "ionic_permittivity": 13.3, "refractive_index": 2.07, "principal_refractive_indices": [2.025, 2.025, 2.143], "birefringence": 0.118, "reflectance_below_the_gap": 0.121, "electronic_polarisability_Å3_per_formula_unit": 12.9, "static_permittivity_tensor": [[18.6, 0, 0], [0, 18.6, 0], [0, 0, 15.4]], "electronic_permittivity_tensor": [[4.1, 0, 0], [0, 4.1, 0], [0, 0, 4.59]], "born_charges_e": [{"site": "Ga", "mean": 3.58, "tensor": [[3.48, -0.41, 0], [-0.41, 3.48, 0], [0, 0, 3.78]]}, {"site": "Zr", "mean": 5.59, "tensor": [[5.29, -0.51, 0], [-0.51, 5.29, 0], [0, 0, 6.18]]}, {"site": "Sb", "mean": 5.0, "tensor": [[4.9, -0.57, 0], [-0.57, 4.9, 0], [0, 0, 5.19]]}, {"site": "O1", "mean": -2.38, "tensor": [[-2.48, -1.06, -0.13], [-1.06, -2.48, -0.13], [-0.1, -0.1, -2.18]]}, {"site": "O2", "mean": -2.32, "tensor": [[-2.05, -0.73, -0.15], [-0.73, -2.05, -0.15], [-0.22, -0.22, -2.85]]}, {"site": "O3", "mean": -2.39, "tensor": [[-2.31, -0.97, 0.3], [-0.97, -2.31, 0.3], [0.39, 0.39, -2.55]]}], "infrared_active_frequencies_cm-1": [85, 132, 194, 215, 265, 276, 285, 289, 292, 315, 403, 410, 458, 498, 520, 544, 565, 569, 602, 626, 692, 781], "permittivity_that_each_adds": [1.0, 0.01, 2.1, 0.97, 1.25, 1.99, 0.0, 0.99, 0.18, 0.48, 2.53, 0.09, 0.05, 0.59, 0.04, 0.02, 0.04, 0.37, 0.6, 0.0, 0.0, 0.01], "other_optical_frequencies_cm-1": [130, 155, 204, 245, 254, 275, 331, 383, 409, 502, 521, 665, 671, 693, 801], "highest_polar_longitudinal_frequency_cm-1": 791}, "ground_state": {"method": "r²SCAN", "program": "dft", "energy_above_hull_meV_per_atom": 49, "magnetic_order": "none"}, "notes_on_the_results": {"notes": ["The k-mesh may be coarse for the vibrations. It wasn't refined further, since a small error in their forces would change the static permittivity by under 4%.", "Of the 13.3 that the ions add to the mean permittivity, 2.53 comes from the vibration at 403 cm⁻¹ (kinetic energy 70% O and 28% Sb), 2.10 from that at 194 cm⁻¹ (43% O, 38% Zr and 12% Sb) and 1.99 from that at 276 cm⁻¹ (59% O and 36% Sb). The lowest vibration that adds 0.1 or more is at 85 cm⁻¹ (64% Zr and 24% Sb), and adds 1.00. The polar vibrations' mean frequency, weighted by what each adds and taken over inverse squares, is 211 cm⁻¹.", "The lowest optical vibration's kinetic energy is 64% Zr and 24% Sb, and the highest one's 98% O."]}, "run_times": {"this_property": ["r²SCAN DFPT Γ-point phonons, permittivity and Born charges with their ground state (18 atoms, 75 k-points, further k-points of its own for the field's response): 34 s on 16 vCPUs (AMD EPYC)."]}}